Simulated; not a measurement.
{"material": "amorphous SiO₂/largely crystalline HfO₂ with an oxide layer of 75% Pr and 25% Ba", "family": "dipole layers between amorphous silica and largely crystalline hafnia", "design": {"dopant": "Ba", "codopant": "Pr", "share": 75}, "added_cations_1e14_per_cm2": {"Ba": 1.81, "Pr": 5.44}, "method": "Learned potentials made this structure. NEP89 quenched the two films, and PET-MAD relaxed them, and then, with every mass set to 25 u, melted the middle of the stack at 5000 K, held it at 3200 K for 4.5 ps, cooled it to 1400 K in 9 ps and then to 100 K, and relaxed it. r²SCAN in our DFT code at 500 eV (PAW, Γ point, dipole correction) then relaxed it for up to 12 steps, towards 0.12 eV/Å. Atoms tagged 0 stayed where the potentials put them, and those tagged 2 moved as one body. The undoped stacks' and crystalline oxides' values were calculated beforehand in our DFT code, with the same PAW files. A threshold shift is the vacuum step of a blank, which is the same stack with a layer of HfO₂, less this stack's. The learned potential is poor for open 4f shells, so it melted La in place of Pr, and only the DFT relaxation tells the two apart. There Pr is trivalent, with its 4f electrons held in the core, so their levels are left out of the gap.", "check_against_measurements": "This method missed its check: for six elements, differences between mean shifts were 0.32 V off, where 0.25 was allowed and predicting no change gives 0.44. That supports a large change's direction, and not its size. The other quantities are unchecked. No measured shift was compared for Ba. No measured shift was compared for Pr.", "limits": "There is no silicon channel, gate metal or fixed charge, and the layer was put at the interface by hand. The potentials have no explicit long-range electrostatics. PET-MAD's energies favour large dipoles more than r²SCAN's do, so it probably exaggerates differences between layers. The slab's free faces can set its gap. The melt's height is fixed by an assumed volume for each oxide, which the added thickness mostly repeats.", "note": "This is one small glass. Its step scatters from glass to glass by 0.6 to 1.2 V, depending on the layer, so only the mean of many is a prediction. A state's shares are as our DFT code divides it among the atoms, and another division would give other shares.", "caution": "Some of these results are doubtful; see the notes after them.", "zero_of_the_shifts": "The blank only adds HfO₂ to HfO₂, which should shift nothing, yet its vacuum step lies 0.26 ± 0.05 V from that of the stack with no layer, for an unknown cause. So the zero of these shifts is unsure by about that much, and those from the blank were mostly more negative than the measured ones.", "threshold_shift_of_all_cells_V": {"mean": -0.905, "standard_error": 0.081, "cells": 128, "mean_from_the_stack_with_no_layer": -0.641}, "r2SCAN": {"vacuum_step_hafnia_less_silica_eV": -1.275, "slab_gap_eV": 4.221, "highest_filled_state_shares": {"O": 0.95, "Si": 0.0, "Hf": 0.02, "Ba": 0.0, "Pr": 0.02}, "lowest_empty_state_shares": {"O": 0.39, "Si": 0.0, "Hf": 0.61, "Ba": 0.0, "Pr": 0.0}, "threshold_shift_V": 0.104, "largest_force_left_eV_per_angstrom": 0.138, "dopants": {"Ba": {"effective_coordination_number": 5.69, "oxygen_bond_angstrom": 2.758, "share_of_its_oxygens_on_Si": 0.54, "share_of_its_oxygens_on_Hf": 0.38}, "Pr": {"effective_coordination_number": 5.61, "oxygen_bond_angstrom": 2.438, "share_of_its_oxygens_on_Si": 0.35, "share_of_its_oxygens_on_Hf": 0.62}}, "Si_O_Si_bridges": 44, "oxygens_on_one_Si": 8, "O_O_bonds": 0}, "structure_from_the_learned_potentials": {"cell_angstrom": [10.5, 10.5, 29.0], "elements": "O O O O O Si Si O O O O O O O Si O O Si O O O Si Si Si Si O O Si O O O Si O Si O O O O O O O Si O O O Si O Si O O Si Si O O Si O Si O O Si Si O O O Si O Si O O Si O Si Hf Hf Hf Hf Hf O O O O Hf O O Hf O Hf Hf Hf O O O O Hf O Hf O O O O O O O O O O O O O O O Hf Hf O Hf O Hf O O O Hf O Hf O O O O Hf O Hf O Hf Hf Hf O O O O O O O O O Hf O O Ba Pr O Pr Ba O O O O Pr Pr O Pr O O Pr O", "tags": "1110111100111110000111101000101100000110110110000100000100101100011000012121212121222121221112221112222122112112122122121111221111112122122122111111111111111111111", "positions_angstrom": [[8.62, 9.05, 14.036], [2.287, 4.602, 9.812], [4.652, 6.838, 11.662], [6.349, 4.383, 5.578], [6.989, 8.964, 9.134], [3.988, 5.85, 12.886], [2.073, 3.923, 11.24], [5.154, 5.414, 13.908], [3.03, 7.819, 5.931], [0.044, 4.913, 8.309], [10.342, 0.227, 9.876], [1.068, 1.914, 16.862], [8.232, 10.053, 11.328], [6.154, 4.961, 11.246], [10.102, 9.677, 14.114], [4.617, 9.996, 6.099], [5.6, 1.878, 5.585], [1.66, 4.864, 8.365], [2.139, 3.711, 7.333], [3.16, 4.514, 12.282], [7.259, 7.531, 11.334], [6.795, 3.469, 11.334], [2.501, 9.175, 9.261], [7.954, 4.515, 5.843], [6.02, 6.486, 10.809], [3.749, 8.804, 8.28], [10.024, 2.492, 7.264], [2.183, 3.877, 5.712], [6.726, 2.915, 9.756], [4.959, 3.397, 7.658], [0.142, 9.919, 12.484], [9.665, 3.254, 11.267], [3.728, 3.622, 5.282], [8.817, 10.15, 5.979], [9.662, 0.844, 5.247], [1.021, 2.878, 5.117], [1.15, 9.013, 8.277], [6.239, 2.466, 12.407], [6.178, 6.573, 9.191], [2.187, 6.271, 7.77], [0.5, 4.095, 11.686], [3.329, 1.196, 10.766], [5.723, 0.973, 8.057], [9.413, 8.394, 9.704], [2.675, 0.266, 9.623], [6.803, 7.678, 8.13], [1.872, 5.429, 5.303], [10.202, 9.527, 8.761], [5.679, 7.827, 6.961], [0.79, 8.698, 14.644], [5.149, 3.364, 6.03], [10.038, 2.383, 5.636], [9.385, 9.998, 7.48], [8.171, 4.303, 7.458], [5.798, 0.552, 6.475], [4.35, 2.169, 9.982], [9.48, 3.697, 8.206], [8.848, 3.365, 5.096], [8.333, 3.959, 11.798], [4.233, 8.568, 6.766], [7.974, 8.717, 10.405], [9.468, 3.074, 9.681], [7.244, 10.468, 6.096], [8.555, 5.945, 5.326], [9.135, 7.288, 6.045], [2.208, 2.302, 11.303], [5.471, 2.382, 8.849], [8.223, 7.359, 7.404], [0.26, 7.228, 6.223], [1.817, 6.752, 6.259], [8.934, 8.699, 5.244], [9.76, 0.236, 11.378], [0.919, 1.362, 23.467], [5.044, 4.666, 19.836], [3.513, 3.112, 22.382], [10.476, 8.306, 19.589], [8.762, 6.612, 22.359], [3.669, 3.147, 20.318], [2.397, 4.861, 22.087], [6.782, 8.017, 18.975], [7.642, 4.863, 22.074], [2.331, 3.164, 17.815], [4.884, 3.116, 23.856], [7.326, 10.106, 23.892], [6.178, 1.361, 23.478], [8.923, 10.08, 20.224], [3.514, 6.614, 22.38], [7.704, 3.329, 18.531], [8.76, 10.112, 22.358], [2.07, 3.11, 23.904], [8.943, 3.145, 20.244], [9.142, 6.601, 19.971], [4.111, 6.641, 20.1], [6.179, 4.862, 23.476], [10.128, 3.112, 23.834], [0.923, 4.86, 23.469], [3.947, 8.526, 18.156], [2.782, 6.69, 13.563], [6.441, 6.786, 16.468], [4.923, 1.368, 21.897], [4.924, 8.362, 21.896], [7.327, 6.612, 23.89], [2.069, 6.612, 23.896], [0.812, 10.25, 19.293], [7.643, 8.362, 22.072], [10.171, 1.366, 21.878], [3.454, 1.468, 18.156], [1.233, 6.607, 19.968], [10.171, 8.366, 21.879], [7.256, 3.272, 16.582], [8.699, 1.373, 18.213], [6.18, 8.36, 23.474], [8.052, 6.625, 17.864], [7.327, 3.113, 23.892], [0.922, 8.363, 23.467], [6.082, 10.451, 19.519], [3.512, 10.115, 22.379], [4.883, 10.115, 23.851], [3.686, 10.093, 20.334], [2.068, 10.113, 23.9], [4.943, 8.416, 16.157], [9.048, 6.544, 16.048], [4.588, 1.343, 19.775], [6.678, 5.18, 18.75], [10.13, 6.613, 23.834], [4.883, 6.614, 23.856], [6.468, 9.702, 16.754], [5.066, 8.597, 19.803], [3.486, 6.714, 16.432], [2.75, 6.662, 18.383], [3.864, 4.756, 18.27], [0.026, 4.929, 19.651], [8.76, 3.113, 22.359], [10.143, 1.326, 19.747], [2.395, 1.364, 22.084], [10.171, 4.86, 21.881], [6.036, 2.818, 19.505], [2.398, 8.366, 22.086], [4.921, 4.867, 21.896], [3.207, 3.497, 16.018], [10.127, 10.118, 23.833], [7.642, 1.362, 22.081], [9.106, 8.471, 18.057], [7.643, 9.888, 18.362], [10.12, 0.659, 14.77], [1.349, 5.102, 17.866], [6.319, 0.314, 13.626], [0.904, 6.257, 15.594], [9.702, 1.758, 11.919], [7.489, 7.041, 14.31], [2.117, 2.309, 14.184], [1.236, 7.963, 17.848], [3.784, 0.399, 12.098], [5.658, 8.347, 14.279], [0.323, 4.15, 14.907], [2.659, 8.86, 12.885], [2.04, 10.119, 17.187], [0.886, 2.988, 19.43], [9.543, 2.671, 15.881], [9.175, 4.742, 18.107], [2.367, 8.416, 10.657], [5.126, 4.714, 16.146], [3.568, 9.734, 15.459]]}, "structure_after_r2SCAN": {"cell_angstrom": [10.5, 10.5, 29.0], "elements": "O O O O O Si Si O O O O O O O Si O O Si O O O Si Si Si Si O O Si O O O Si O Si O O O O O O O Si O O O Si O Si O O Si Si O O Si O Si O O Si Si O O O Si O Si O O Si O Si Hf Hf Hf Hf Hf O O O O Hf O O Hf O Hf Hf Hf O O O O Hf O Hf O O O O O O O O O O O O O O O Hf Hf O Hf O Hf O O O Hf O Hf O O O O Hf O Hf O Hf Hf Hf O O O O O O O O O Hf O O Ba Pr O Pr Ba O O O O Pr Pr O Pr O O Pr O", "tags": "1110111100111110000111101000101100000110110110000100000100101100011000012121212121222121221112221112222122112112122122121111221111112122122122111111111111111111111", "positions_angstrom": [[8.446, 9.121, 13.85], [2.332, 4.633, 9.783], [4.52, 6.75, 11.419], [6.349, 4.383, 5.578], [6.942, 8.985, 9.096], [3.879, 5.788, 12.66], [2.058, 3.882, 11.156], [5.085, 5.508, 13.686], [3.03, 7.819, 5.931], [0.044, 4.913, 8.309], [10.328, 0.262, 9.835], [0.535, 2.097, 16.837], [8.164, 10.153, 11.227], [6.229, 5.012, 11.232], [10.006, 9.5, 13.958], [4.617, 9.996, 6.099], [5.6, 1.878, 5.585], [1.66, 4.864, 8.365], [2.139, 3.711, 7.333], [3.23, 4.324, 12.174], [7.148, 7.601, 11.284], [6.818, 3.506, 11.305], [2.496, 9.187, 9.235], [7.954, 4.515, 5.843], [5.97, 6.484, 10.717], [3.749, 8.804, 8.28], [10.024, 2.492, 7.264], [2.183, 3.877, 5.712], [6.717, 2.94, 9.738], [4.959, 3.397, 7.658], [0.066, 9.928, 12.399], [9.678, 3.283, 11.249], [3.728, 3.622, 5.282], [8.817, 10.15, 5.979], [9.662, 0.844, 5.247], [1.021, 2.878, 5.117], [1.15, 9.013, 8.277], [6.267, 2.527, 12.394], [6.214, 6.527, 9.124], [2.187, 6.271, 7.77], [0.508, 4.146, 11.612], [3.257, 1.196, 10.674], [5.723, 0.973, 8.057], [9.372, 8.421, 9.711], [2.676, 0.29, 9.489], [6.803, 7.678, 8.13], [1.872, 5.429, 5.303], [10.202, 9.527, 8.761], [5.679, 7.827, 6.961], [0.59, 8.348, 14.288], [5.149, 3.364, 6.03], [10.038, 2.383, 5.636], [9.385, 9.998, 7.48], [8.171, 4.303, 7.458], [5.798, 0.552, 6.475], [4.338, 2.178, 9.98], [9.48, 3.697, 8.206], [8.848, 3.365, 5.096], [8.351, 3.985, 11.769], [4.233, 8.568, 6.766], [7.923, 8.779, 10.372], [9.458, 3.059, 9.671], [7.244, 10.468, 6.096], [8.555, 5.945, 5.326], [9.135, 7.288, 6.045], [2.07, 2.262, 11.127], [5.462, 2.382, 8.849], [8.223, 7.359, 7.404], [0.26, 7.228, 6.223], [1.817, 6.752, 6.259], [8.934, 8.699, 5.244], [9.712, 0.28, 11.321], [0.543, 1.577, 22.944], [4.708, 4.868, 19.342], [3.138, 3.327, 21.859], [10.106, 8.536, 19.124], [8.386, 6.827, 21.836], [3.298, 3.346, 19.765], [2.021, 5.075, 21.563], [6.424, 8.23, 18.467], [7.266, 5.078, 21.551], [1.987, 3.368, 17.535], [4.508, 3.331, 23.332], [6.951, 10.321, 23.369], [5.803, 1.575, 22.955], [8.555, 10.31, 19.693], [3.139, 6.828, 21.856], [7.369, 3.505, 18.012], [8.384, 10.326, 21.835], [1.695, 3.324, 23.38], [8.552, 3.296, 19.732], [8.748, 6.823, 19.492], [3.755, 6.865, 19.617], [5.803, 5.076, 22.952], [9.753, 3.326, 23.311], [0.547, 5.074, 22.946], [3.576, 8.743, 17.696], [2.574, 6.51, 13.253], [6.084, 7.012, 16.044], [4.548, 1.583, 21.373], [4.548, 8.577, 21.372], [6.952, 6.827, 23.366], [1.694, 6.827, 23.372], [0.481, 10.448, 18.925], [7.267, 8.576, 21.548], [9.795, 1.58, 21.354], [3.115, 1.64, 17.635], [0.858, 6.821, 19.541], [9.796, 8.581, 21.356], [6.936, 3.387, 16.07], [8.344, 1.551, 17.682], [5.804, 8.574, 22.95], [7.744, 6.798, 17.382], [6.951, 3.328, 23.368], [0.547, 8.578, 22.943], [5.73, 10.657, 18.979], [3.136, 10.33, 21.855], [4.507, 10.33, 23.327], [3.34, 10.309, 19.821], [1.692, 10.327, 23.376], [4.574, 8.578, 15.782], [8.713, 6.591, 15.597], [4.255, 1.534, 19.252], [6.277, 5.347, 18.145], [9.754, 6.828, 23.31], [4.507, 6.828, 23.332], [6.146, 9.922, 16.204], [4.722, 8.815, 19.314], [3.148, 6.897, 16.01], [2.373, 6.904, 17.948], [3.479, 4.992, 17.846], [-0.336, 5.158, 19.201], [8.384, 3.328, 21.836], [9.842, 1.57, 19.191], [2.02, 1.579, 21.561], [9.795, 5.075, 21.358], [5.671, 3.032, 18.967], [2.022, 8.58, 21.562], [4.546, 5.081, 21.373], [2.77, 3.725, 15.676], [9.751, 10.332, 23.309], [7.267, 1.576, 21.557], [8.762, 8.665, 17.546], [7.306, 10.073, 17.862], [10.306, 0.342, 14.853], [0.986, 5.313, 17.435], [6.08, 0.344, 13.483], [0.721, 6.044, 15.116], [9.711, 1.79, 11.927], [7.164, 7.135, 13.979], [1.99, 2.142, 13.965], [0.886, 8.214, 17.465], [3.664, 0.44, 12.034], [5.085, 8.442, 13.838], [0.018, 3.939, 14.492], [2.653, 8.794, 12.862], [1.588, 10.33, 16.776], [0.577, 3.286, 19.179], [9.185, 2.487, 15.41], [8.811, 4.932, 17.679], [2.345, 8.457, 10.621], [4.843, 4.854, 15.87], [3.194, 9.952, 15.073]]}, "notes_on_the_results": {"known_limit": "Where our DFT code holds a lanthanide's 4f shell in the core, it uses pslibrary's PAW files with an added f projector. That projector was set by agreement with VASP, so a repeat in VASP isn't wholly independent. "}, "run_times": ["melt and quench of 2 cells with the learned potential PET-MAD, 64 runs (163 atoms): 4,009 to 5,451 s each on 4 vCPUs (AMD EPYC).", "r²SCAN relaxation in our DFT code, 128 runs (163 atoms): 138 to 1,197 s each on 16 vCPUs (AMD EPYC, Intel Xeon).", "HSE06 single point in our DFT code, 4 runs (163 atoms): 580 to 788 s each on 16 vCPUs (AMD EPYC)."]}